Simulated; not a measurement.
{"formula": "Rb2HgF5", "space_group": "C2/c", "property": "electric field gradients and quadrupole couplings", "method": {"name": "r²SCAN", "program": "dft", "known_error": "These runs use the DFT code's usual PAW data, as the ground state did."}, "notes": ["The gradients are for atoms at rest. Vzz is the tensor's principal value of largest size. A coupling is the size of eQVzz/h, for the isotope's tabulated quadrupole moment Q (Stone, IAEA, INDC(NDS)-0833, 2021). A site's number counts its element's sites in the structure's order.", "Spin–orbit coupling is left out, which can move the gradients at and beside Hg. In our tests it moved some heavy elements' by next to nothing, and Bi's in Bi₂Se₃ by over half.", "We haven't compared a gradient at Hg with measurement, so the known error doesn't cover it.", "The gradients are those of the magnetic state, whose order, uneven filling of the orbitals or slight distortion can give a site a gradient or an asymmetry that the structure's symmetry forbids. Where it makes a site's atoms differ, the largest is given. An NQR line leaves out the hyperfine field of that order, which would split it.", "The remaining notes are on the crystal's structure and ground state.", "r²SCAN can choose the wrong magnetic order, or give one to a crystal that really has none."], "caution": "The crystal's structure or ground state is in some doubt; see the notes after the results.", "structure": {"cell": {"a": 12.609, "b": 6.118, "c": 9.027, "beta": 110.01}, "sites": [["Rb", "8f", 0.1635, 0.459, 0.3314], ["Hg", "4a", 0, 0, 0], ["F", "4e", 0, 0.1298, 0.25], ["F", "8f", 0.1234, 0.2438, 0.5902], ["F", "8f", 0.1321, 0.2193, 0.0354]], "relaxed_in": "r²SCAN", "starting_structure": "a guess, made by putting other elements into another crystal's structure, and relaxing or resizing it with learned potentials"}, "values": {"sites": {"Rb": {"Vzz_1e21_V_per_m2": 3.7, "asymmetry": 0.72, "isotope": "87Rb", "quadrupole_coupling_size_MHz": 11.9, "highest_NQR_line_MHz": 6.47}, "Hg": {"Vzz_1e21_V_per_m2": -12.8, "asymmetry": 0.6, "Vzz_axis": "at 81° to its shortest bond (to F)", "isotope": "201Hg", "quadrupole_coupling_size_MHz": 120, "highest_NQR_line_MHz": 63.3}, "F1": {"Vzz_1e21_V_per_m2": 6.19, "asymmetry": 0.37}, "F2": {"Vzz_1e21_V_per_m2": 16.3, "asymmetry": 0.03}, "F3": {"Vzz_1e21_V_per_m2": 18.1, "asymmetry": 0.03}}}, "ground_state": {"method": "r²SCAN", "program": "dft", "energy_above_hull_meV_per_atom": 0, "magnetic_order": "antiferromagnetic"}, "notes_on_the_results": {"notes": ["The remaining notes are on the crystal's structure and ground state.", "The ground state's band edges weren't searched for again with spin–orbit coupling, so its gap with that may be too wide.", "In r²SCAN, a gap as narrow as this crystal's is often half the real one, or less."]}, "run_times": {"this_property": ["r²SCAN single point with electric field gradients (32 atoms, 72 k-points, spin-polarised): 49 s on 16 vCPUs (Intel Xeon)."]}}